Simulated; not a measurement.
{"formula": "Zn2SnSiP4", "space_group": "I-4", "property": "point defect", "of": {"defect": "Sn on Zn's site", "site": ["Zn", "2a", 0, 0, 0]}, "method": {"name": "HSE06 supercell at one k-point, with the atoms held where r²SCAN left them after a search in PBEsol, and corrected for its size", "program": "VASP 6.6.1, with our DFT code for the band gap and the permittivities, and pydefect 0.10.1 for the correction", "known_error": "This sort of defect wasn't checked systematically, but donors' levels deeper than 0.1 eV were 0.3 eV from measured ones on average, and anion vacancies' 0.5 eV."}, "notes": ["Only the nearest neighbours are listed, so longer bonds may be left out.", "The remaining notes are on the crystal's structure and ground state.", "The gap in r²SCAN is typically 20 to 30% too narrow, by our tests."], "caution": "Some of these results are doubtful; see the notes after them.", "structure": {"cell": {"a": 5.512, "c": 10.9}, "sites": [["Zn", "2a", 0, 0, 0], ["Zn", "2c", 0, 0.5, 0.25], ["Sn", "2b", 0, 0, 0.5], ["Si", "2d", 0, 0.5, 0.75], ["P", "8g", 0.2284, 0.2482, 0.8667]], "relaxed_in": "r²SCAN", "starting_structure": "a calculated one from the Open Quantum Materials Database"}, "values": {"host_band_gap_eV": 1.95, "stable_charges": [2, 1, 0], "transition_levels": [{"charges": "+2/+1", "above_valence_band_eV": 1.55, "below_conduction_band_eV": 0.4}, {"charges": "+1/0", "above_valence_band_eV": 1.62, "below_conduction_band_eV": 0.32}]}, "ground_state": {"method": "r²SCAN", "program": "our DFT code", "energy_above_hull_meV_per_atom": 9, "magnetic_order": "none"}, "notes_on_the_results": {"notes": ["Charges from +2 to −4 were calculated, in a supercell of 48 atoms whose images lie 10.3 Å apart. There, at one mean-value k-point, away from Γ, VASP relaxed 25 defect structures with PBEsol, and then, with r²SCAN, the best at each charge that the defect held. A relaxation stops, often at its first step in the second functional, once it is predicted to gain under 4 meV more in the first or 8 meV in the second, and that gain is counted. One that runs out of steps may have up to 50 meV left. The size correction (after Kumagai and Oba) uses a static permittivity of 12.1. Of two sites it is on the one that is lowest at a charge of +2, by 0.00 eV in PBEsol. Its other charges were started only there, and on another site its levels may differ.", "VASP then ran HSE06 on six of the defect's structures and on the perfect cell, with the atoms held. Those are the states that were stable in r²SCAN or might become so, and the hybrid hasn't tested any other charge. The valence-band top is the perfect cell's highest level, moved by r²SCAN's step from its k-point to the true top, and the gap of 1.9 eV is HSE06's by our DFT code. These values leave out spin–orbit coupling, which narrows the ground state's gap by 0.02 eV.", "As the Fermi level rises through the gap, the defect's charge goes from +2 to +1, then 0. (+2/+1) lies 1.55 eV above the valence-band top and 0.40 eV below the conduction-band bottom. (+1/0) lies 1.62 eV above the valence-band top and 0.32 eV below the conduction-band bottom. No negative state was found to be stable in the gap (though the crossing (0/−1) lies only 0.25 eV inside the conduction band).", "Counting from the valence-band top, the study from r²SCAN's energies, in the same gap, has (+2/+1) at 1.45 eV; (+1/0) at 1.59 eV.", "At a charge of +2, it has 4 P at 2.49 Å, where Zn had 4 P at 2.36 Å. At a charge of +1, with one unpaired electron and 47% of the atoms' spin on one Sn and one P, it has 4 P at 2.55 to 2.57 Å, where Zn had 4 P at 2.36 Å. At a charge of 0, it has 4 P at 2.59 to 2.70 Å, where Zn had 4 P at 2.36 Å, and lies 0.5 Å off the site.", "The charge +1 is stable by only 0.04 eV, which is within this method's error, so it may not be stable at all."]}, "run_times": {"this_property": ["Our DFT code, r²SCAN single point (8 atoms, 4×4×4 k-mesh): 6 s on 4 vCPUs (Intel Xeon 6975P-C).", "Our DFT code, HSE06 single point with band energies (8 atoms, 5×5×5 k-mesh, bands at 6 k-points): 51 s on 16 vCPUs (AMD EPYC).", "Our DFT code, r²SCAN single point with band energies (8 atoms, 128 k-points, bands at 4 k-points): 5 s on 4 vCPUs (Intel Xeon 6975P-C).", "Our DFT code, r²SCAN DFPT Γ-point phonons, permittivity and Born charges with their ground state (8 atoms, 5×5×5 k-mesh, further k-points of its own for the field's response): 18 s on 16 vCPUs (AMD EPYC).", "pydefect, finite-size charge corrections, 35 runs: 2 to 3 s each on 4 vCPUs (AMD EPYC), summing to 81 s.", "Its runs, timed or not, include those on the perfect crystal, and the semilocal search for the defect's structures."]}}